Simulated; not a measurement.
{"formula": "Pd5Ag5Au2", "space_group": "C2/m", "property": "orbital make-up of the electronic states", "method": {"name": "r²SCAN, with Löwdin's projections of the states", "program": "our DFT code", "known_error": "In our tests on 61 crystals, our DFT code and VASP agreed within 0.05 eV on a centre and 1 point on a share nine times in ten, but another choice of orbitals often changes a share by 10 to 60% of itself, and typically moves a centre by 0.1 eV, or by 0.3 for an early metal's d and 0.7 for a metal's p."}, "notes": ["Our DFT code projects the states on free atoms' orbitals, made orthogonal by Löwdin's method, and our own script averages over energy, so counts and shares are approximate.", "A shell's centre is the mean energy of the middle 80% of its filled states, over all its element's atoms, and its marks are the means around their 10% and 90% points. Its count includes its share of the bonds, so a formally empty shell has one too.", "Energies are from the Fermi level, and states are counted down to −12 eV. A shell may have gaps between its marks, so its centre is a mean and needn't be a level. Weight in a distant band can pull a mark far out, and the centre too.", "Densities of states are of both spins, and are converged to about 5%, except beside narrow peaks and in dips. Those at the Fermi level are averaged over about 0.1 eV, so beside a steep edge they take in its tail.", "These states are calculated without spin–orbit coupling, which would split Au 5d."], "caution": "Some of these results are doubtful; see the notes after them.", "values": {"filled_shells": {"Pd 4d": {"electrons_per_atom": 9.5, "centre_eV": -2.01, "lower_mark_eV": -4.4, "upper_mark_eV": -0.6}, "Ag 4d": {"electrons_per_atom": 9.8, "centre_eV": -4.35, "lower_mark_eV": -5.7, "upper_mark_eV": -2.4}, "Au 5d": {"electrons_per_atom": 9.8, "centre_eV": -4.09, "lower_mark_eV": -5.7, "upper_mark_eV": -1.9}}, "states_at_the_fermi_level_per_eV_per_atom": 0.31, "mean_states_per_eV_per_atom_in_ranges_from_the_fermi_level": {"−1.5 to 0 eV": 1.3, "−0.3 to 0 eV": 0.35, "0 to 0.3 eV": 0.28, "0 to 1.5 eV": 0.27}, "shares_at_the_fermi_level_percent": {"Pd 4d": 50, "Ag 4d": 6, "Au 5d": 4, "the rest": 40}, "states_at_the_fermi_level_per_eV_per_atom_of_its_element": {"Pd 4d": 0.37, "Ag 4d": 0.046, "Au 5d": 0.077}}, "structure": {"cell": {"a": 11.948, "b": 4.04, "c": 8.991, "beta": 116.13}, "sites": [["Pd", "2a", 0, 0, 0], ["Pd", "4i", 0.1683, 0, 0.5007], ["Pd", "4i", 0.2503, 0, 0.2529], ["Ag", "2d", 0, 0.5, 0.5], ["Ag", "4i", 0.3342, 0, 0.9996], ["Ag", "4i", 0.4134, 0, 0.7482], ["Au", "4i", 0.0835, 0, 0.7481]], "relaxed_in": "r²SCAN", "starting_structure": "a calculated one from the Alexandria database"}, "ground_state": {"method": "r²SCAN", "program": "our DFT code", "energy_above_hull_meV_per_atom": 6, "magnetic_order": "none"}, "notes_on_the_results": {"notes": ["Within 1.5 eV of the Fermi level the density of states, per eV and atom and averaged over about 0.1 eV, is highest (1.88) at −0.80 eV. Within 1.5 eV of the Fermi level it is lowest (0.26) at +1.35 eV.", "The rest of the states lies in shells that aren't named, such as most elements' outer s, or in no orbital, as between the atoms. At the Fermi level it is so large that the named shells are a poor description. Most metals' empty p shells aren't projected on, so their neighbours' counts and shares take in part of that weight."]}, "run_times": {"this_property": ["Our DFT code, r²SCAN single point with density of states (12 atoms, 10×10×10 k-mesh, 18×18×18 k-mesh for the density of states): 3.5 min on 16 vCPUs (AMD EPYC)."]}}